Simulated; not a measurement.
{"formula": "AuGaS2", "space_group": "Pc", "property": "orbital make-up of the electronic states", "method": {"name": "r²SCAN, with Löwdin's projections of the states", "program": "our DFT code", "known_error": "In our tests on 61 crystals, our DFT code and VASP agreed within 0.05 eV on a centre and 1 point on a share nine times in ten, but another choice of orbitals often changes a share by 10 to 60% of itself, and typically moves a centre by 0.1 eV, or by 0.3 for an early metal's d and 0.7 for a metal's p."}, "notes": ["Our DFT code projects the states on free atoms' orbitals, made orthogonal by Löwdin's method, and our own script averages over energy, so counts and shares are approximate.", "A shell's centre is the mean energy of the middle 80% of its filled states, over all its element's atoms, and its marks are the means around their 10% and 90% points. Its count includes its share of the bonds, so a formally empty shell has one too.", "Energies are from the valence-band top, and states are counted down to −12 eV, or −17 for Ga 4s, Ga 4p and S 3p. A shell may have gaps between its marks, so its centre is a mean and needn't be a level. Weight in a distant band can pull a mark far out, and the centre too.", "The shares of the highest filled and the lowest empty state are means over any states that are degenerate with them. Those within 0.3 eV can differ, since a flatter band nearby can outweigh that state.", "The rest of the states lies in shells that aren't named, such as most elements' outer s, or in no orbital, as between the atoms. Most metals' empty p shells aren't projected on, so their neighbours' counts and shares take in part of that weight.", "These states are calculated without spin–orbit coupling, which would split Au 5d.", "The remaining notes are on the crystal's structure and ground state.", "The gap in r²SCAN is typically 20 to 30% too narrow, by our tests."], "caution": "The crystal's structure or ground state is in some doubt; see the notes after the results.", "structure": {"cell": {"a": 3.755, "b": 8.679, "c": 6.535, "beta": 123.61}, "sites": [["Au", "2a", 0, 0.0057, 0], ["Ga", "2a", 0.446, 0.3845, 0.5588], ["S", "2a", 0.454, 0.1808, 0.772], ["S", "2a", 0.6904, 0.3959, 0.302]], "relaxed_in": "r²SCAN", "starting_structure": "a calculated one from the Alexandria database"}, "values": {"filled_shells": {"Au 5d": {"electrons_per_atom": 9.6, "centre_eV": -3.0, "lower_mark_eV": -5.0, "upper_mark_eV": -1.4}, "Ga 4s": {"electrons_per_atom": 1.0, "centre_eV": -8.3, "lower_mark_eV": -14.4, "upper_mark_eV": -3.8}, "Ga 4p": {"electrons_per_atom": 1.6, "centre_eV": null, "lower_mark_eV": null, "upper_mark_eV": -2.4}, "S 3p": {"electrons_per_atom": 4.6, "centre_eV": -3.68, "lower_mark_eV": -6.8, "upper_mark_eV": -1.2}}, "shares_within_0.3_eV_of_the_valence_band_top_percent": {"Au 5d": 40, "S 3p": 37, "Ga 4s": 1, "Ga 4p": 1, "the rest": 21}, "shares_within_0.3_eV_of_the_conduction_band_bottom_percent": {"Ga 4s": 39, "S 3p": 27, "Ga 4p": 7, "Au 5d": 5, "the rest": 23}, "shares_of_the_highest_filled_state_percent": {"Au 5d": 40, "S 3p": 39, "Ga 4s": 1, "Ga 4p": 1, "the rest": 20}, "shares_of_the_lowest_empty_state_percent": {"Ga 4s": 40, "S 3p": 25, "Au 5d": 7, "Ga 4p": 4, "the rest": 24}}, "ground_state": {"method": "r²SCAN", "program": "our DFT code", "energy_above_hull_meV_per_atom": 80, "magnetic_order": "none"}, "notes_on_the_results": {"notes": ["Part of Ga 4p lies far down, among the s bands, which pull its lower mark down to −14.0 eV, and can pull its centre too, which comes out at −7.00 eV, so neither is given as a value.", "The remaining notes are on the crystal's structure and ground state.", "Another structure of this formula, one built by analogy with a form of AgGaS₂, in space group Cc, lies 46 meV per atom below the crystal."]}, "run_times": {"this_property": ["Our DFT code, r²SCAN single point with density of states (8 atoms, 105 k-points, 1,050-point k-mesh for the density of states): 26 s on 16 vCPUs (AMD EPYC)."]}}